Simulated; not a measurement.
{"formula": "PdSnS", "space_group": "Pca2_1", "property": "spin–orbit splittings at the band edges", "method": {"name": "r²SCAN with spin–orbit coupling", "program": "dft", "known_error": "In our tests on 11 semiconductors with no atom heavier than tellurium, r²SCAN's split-off energies were typically 5% under the measured ones (in Carrier and Wei, arXiv:cond-mat/0403409), while its gaps are usually too narrow, and its spin splittings have had only one test against measurement (Sakano et al., arXiv:1205.3005)."}, "notes": ["The bands, and so the gap, were made self-consistent with spin–orbit coupling, with no atom moved.", "Coordinates of k are in the reciprocal axes of the conventional cell."], "caution": "The crystal's structure or ground state is in some doubt; see the notes after the results.", "structure": {"cell": {"a": 6.181, "b": 6.186, "c": 6.15}, "sites": [["Pd", "4a", 0.0062, 0.2346, 0], ["Sn", "4a", 0.1128, 0.6354, 0.1096], ["S", "4a", 0.1228, 0.1299, 0.3764]], "relaxed_in": "r²SCAN", "starting_structure": "a calculated one from the Open Quantum Materials Database"}, "values": {"r²SCAN_gap_without_the_coupling_eV": 0.18, "r²SCAN_gap_with_the_coupling_eV": 0.16, "valence_top_at": "near k = (0.35, 0.33, 0)", "conduction_bottom_at": "near k = (0.38, 0.5, 0.36)", "valence_spin_splitting_meV": 51, "conduction_spin_splitting_meV": 18}, "ground_state": {"method": "r²SCAN", "program": "dft", "energy_above_hull_meV_per_atom": 0, "magnetic_order": "none"}, "notes_on_the_results": {"notes": ["Without the coupling, neither edge is a threefold level that lies clear of the other bands, so no split-off energy is given.", "Spins at the valence edge: the band's two branches lie 51 meV apart. The edge is a valley away from the k-points at which time reversal makes them meet, so it has no linear coefficient. Of such points the band comes nearest to the edge at the zone-boundary point k = (0.5, 0.5, 0), 86 meV lower, near which its branches part by 2αk, with α of 0.54 eV Å along [1 0 0], 0.23 along [0 0 1], and next to nothing at right angles to both.", "Spins at the conduction edge: the band's two branches lie 18 meV apart. The edge lies 0.187 Å⁻¹ from the zone-boundary point k = (0.5, 0.5, 0.5), where time reversal makes them meet, and 772 meV lower than the band there. That is more than the splitting, so the edge has been moved by something else, and no linear coefficient describes it.", "The remaining notes are on the crystal's structure and ground state.", "In r²SCAN, a gap as narrow as this crystal's is often half the real one, or less."]}, "run_times": {"this_property": ["r²SCAN+SOC single point with band energies (12 atoms, 54 k-points, with a search for the band edges over many further k-points): 45 s on 16 vCPUs (AMD EPYC)."]}}